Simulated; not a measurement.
{"formula": "Ni2AuGa2", "space_group": "P4/mbm", "property": "plasma frequency and Fermi velocity", "method": {"name": "r²SCAN", "program": "The DFT code and BoltzTraP2 26.3.1", "known_error": "In our tests on 28 metals, its plasma frequencies missed the measured ones by 13% in the median and were mostly too high, most of all in the magnets Fe and FeSn, at 1.7 and 2.6 times the measured."}, "notes": ["BoltzTraP2 interpolated the bands from 160 irreducible k-points. The sums over the Fermi surface are at 300 K, without spin–orbit coupling. The plasma frequency is Drude's, unscreened. All electrons are taken to have one mean free path λ, which isn't calculated. Correlations that make electrons heavier are left out."], "structure": {"cell": {"a": 6.912, "c": 2.793}, "sites": [["Ni", "4g", 0.1466, 0.6466, 0], ["Au", "2b", 0, 0, 0.5], ["Ga", "4h", 0.3545, 0.8545, 0.5]], "relaxed_in": "r²SCAN", "starting_structure": "a calculated one from the Alexandria database"}, "values": {"plasma_frequency_eV": 4.6, "rms_fermi_velocity_1e5_m_per_s": 5.2, "resistivity_times_mean_free_path_1e-16_ohm_m2": 13.3, "lowest_plasma_frequency_eV": 4.17, "highest_plasma_frequency_eV": 5.36, "resistivity_times_mean_free_path_along_best_axis_1e-16_ohm_m2": 9.21, "resistivity_times_mean_free_path_along_worst_axis_1e-16_ohm_m2": 17.1}, "ground_state": {"method": "r²SCAN", "program": "dft", "energy_above_hull_meV_per_atom": 69, "magnetic_order": "none"}, "notes_on_the_results": {"notes": ["The plasma frequency is 4.17 eV in the ab plane and 5.36 along c, with a root mean square of 4.60. On their own k-mesh, these sums have 0.40 states per eV and atom at the Fermi level.", "The resistivity times λ is 17.1 × 10⁻¹⁶ Ω m² in the ab plane and 9.21 along c, with a harmonic mean of 13.3."]}, "run_times": {"this_property": ["r²SCAN single point with band energies (10 atoms, 350 k-points, bands at 72 k-points): 26 s on 4 vCPUs (Intel Xeon).", "r²SCAN single point with band energies, 2 runs (10 atoms, 350 k-points): 8 s (bands at 160 k-points) and 15 s (bands at 320 k-points) on 16 vCPUs (Intel Xeon).", "BoltzTraP2, band interpolation and Boltzmann transport, 2 runs (10 atoms, 7 bands): 5 s (72 irreducible k-points) and 5 s (160 irreducible k-points) on 4 vCPUs (AMD EPYC).", "Together these used 8.5 vCPU-minutes."]}}